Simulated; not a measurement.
{"formula": "SrAuAs", "space_group": "P6_3/mmc", "property": "orbital make-up of the electronic states", "method": {"name": "r²SCAN, with Löwdin's projections of the states", "program": "our DFT code", "known_error": "In our tests on 61 crystals, our DFT code and VASP agreed within 0.05 eV on a centre and 1 point on a share nine times in ten, but another choice of orbitals often changes a share by 10 to 60% of itself, and typically moves a centre by 0.1 eV, or by 0.3 for an early metal's d and 0.7 for a metal's p."}, "notes": ["Our DFT code projects the states on free atoms' orbitals, made orthogonal by Löwdin's method, and our own script averages over energy, so counts and shares are approximate.", "A shell's centre is the mean energy of the middle 80% of its filled states, over all its element's atoms, and its marks are the means around their 10% and 90% points. Its count includes its share of the bonds, so a formally empty shell has one too.", "Energies are from the Fermi level, and states are counted down to −12 eV, or −17 for As 4s and As 4p. A shell may have gaps between its marks, so its centre is a mean and needn't be a level. Weight in a distant band can pull a mark far out, and the centre too.", "Densities of states are of both spins, and are converged to about 5%, except beside narrow peaks and in dips. Those at the Fermi level are averaged over about 0.1 eV, so beside a steep edge they take in its tail.", "The rest of the states lies in shells that aren't named, such as most elements' outer s, or in no orbital, as between the atoms. Most metals' empty p shells aren't projected on, so their neighbours' counts and shares take in part of that weight.", "The empty d shell of Sr is projected on for the shares, and not for the counts.", "The d shell of Sr is wide enough to take in part of the neighbours' states, so its weight at the Fermi level can be too high.", "These states are calculated without spin–orbit coupling, which would split Au 5d."], "values": {"filled_shells": {"Au 5d": {"electrons_per_atom": 9.7, "centre_eV": -5.37, "lower_mark_eV": -6.4, "upper_mark_eV": -3.9}, "As 4s": {"electrons_per_atom": 1.8, "centre_eV": -11.59, "lower_mark_eV": -12.2, "upper_mark_eV": -6.4}, "As 4p": {"electrons_per_atom": 4.4, "centre_eV": -3.37, "lower_mark_eV": -6.5, "upper_mark_eV": -1.5}}, "states_at_the_fermi_level_per_eV_per_atom": 0.033, "mean_states_per_eV_per_atom_in_ranges_from_the_fermi_level": {"−1.5 to 0 eV": 0.11, "−0.3 to 0 eV": 0.03, "0 to 0.3 eV": 0.032, "0 to 1.5 eV": 0.42}, "shares_at_the_fermi_level_percent": {"As 4p": 50, "Au 5d": 16, "Sr 4d": 12, "As 4s": 4, "the rest": 17}, "states_at_the_fermi_level_per_eV_per_atom_of_its_element": {"Sr 4d": 0.012, "Au 5d": 0.016, "As 4s": 0.004, "As 4p": 0.049}}, "structure": {"cell": {"a": 4.487, "c": 8.526}, "sites": [["Sr", "2a", 0, 0, 0], ["Au", "2c", "1/3", "2/3", 0.25], ["As", "2d", "1/3", "2/3", 0.75]], "relaxed_in": "r²SCAN", "starting_structure": "a calculated one from the Materials Project"}, "ground_state": {"method": "r²SCAN", "program": "our DFT code", "energy_above_hull_meV_per_atom": 0, "magnetic_order": "none"}, "notes_on_the_results": {"notes": ["Within 1.5 eV of the Fermi level the density of states, per eV and atom and averaged over about 0.1 eV, is highest (0.82) at +0.75 eV. It stays above half of that from +0.53 to +1.28 eV. Within 1.5 eV of the Fermi level it is lowest (0.021) at −0.05 eV."]}, "run_times": {"this_property": ["Our DFT code, r²SCAN single point with density of states, 2 runs (6 atoms, 324 k-points, 2,312-point k-mesh for the density of states): 30 to 36 s each on 4 vCPUs (AMD EPYC).", "Of these, the runs added for the analysis of the shells (methods run: r²SCAN) used 2.0 vCPU-minutes.", "Of these, the runs added for the analysis of the Fermi level (methods run: r²SCAN) used 2.4 vCPU-minutes.", "A calculation may also rest on runs that weren't added for it."]}}